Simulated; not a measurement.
{"formula": "La2Mg2Ag9In", "space_group": "C222", "property": "plasma frequency and Fermi velocity", "method": {"name": "r²SCAN", "program": "The DFT code and BoltzTraP2 26.3.1", "known_error": "In our tests on 28 metals, its plasma frequencies missed the measured ones by 13% in the median and were mostly too high, most of all in the magnets Fe and FeSn, at 1.7 and 2.6 times the measured."}, "notes": ["BoltzTraP2 interpolated the bands from 2315 irreducible k-points. The sums over the Fermi surface are at 300 K, without spin–orbit coupling. The plasma frequency is Drude's, unscreened. All electrons are taken to have one mean free path λ, which isn't calculated. Correlations that make electrons heavier are left out."], "values": {"plasma_frequency_eV": 3.84, "rms_fermi_velocity_1e5_m_per_s": 4.93, "resistivity_times_mean_free_path_1e-16_ohm_m2": 17.8, "lowest_plasma_frequency_eV": 3.72, "highest_plasma_frequency_eV": 4.06, "resistivity_times_mean_free_path_along_best_axis_1e-16_ohm_m2": 15.4, "resistivity_times_mean_free_path_along_worst_axis_1e-16_ohm_m2": 19.8}, "structure": {"cell": {"a": 5.572, "b": 10.185, "c": 10.205}, "sites": [["La", "4k", 0.25, 0.25, 0.7531], ["Mg", "2a", 0, 0, 0], ["Mg", "2c", 0.5, 0, 0.5], ["Ag", "2b", 0, 0.5, 0], ["Ag", "4k", 0.25, 0.25, 0.058], ["Ag", "4k", 0.25, 0.25, 0.4446], ["Ag", "8l", 0.2473, 0.4432, 0.2488], ["In", "2d", 0, 0, 0.5]], "relaxed_in": "r²SCAN", "starting_structure": "a calculated one, made by putting other elements into a structure from the Materials Project or the Crystallography Open Database and relaxing it with the learned potential PET-OMat"}, "ground_state": {"method": "r²SCAN", "program": "dft", "energy_above_hull_meV_per_atom": 5, "magnetic_order": "none"}, "notes_on_the_results": {"notes": ["The plasma frequency is 4.06 eV along a, 3.73 along b and 3.72 along c, with a root mean square of 3.84. On their own k-mesh, these sums have 0.48 states per eV and atom at the Fermi level.", "The resistivity times λ is 15.4 × 10⁻¹⁶ Ω m² along a, 19.0 along b and 19.8 along c, with a harmonic mean of 17.8."]}, "run_times": {"this_property": ["r²SCAN single point with band energies, 11 runs (14 atoms, 180 k-points): from 17 s (bands at 144 k-points) to 82 s (bands at 903 k-points) on 16 vCPUs (AMD EPYC), summing to 9.6 min.", "BoltzTraP2, band interpolation and Boltzmann transport, 5 runs (14 atoms, 7 bands): from 3 s (60 irreducible k-points) to 27 s (2,315 irreducible k-points) on 4 vCPUs (Intel Xeon), summing to 45 s.", "Together these used 2.6 vCPU-hours."]}}